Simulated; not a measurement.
{"formula": "SrPt2Ge2", "space_group": "P4/nmm", "property": "surface energy and work function", "of": {"face": "(0 0 1)", "terminations": ["half a plane of Sr, with Pt at 1.25 Å beneath it as cut", "half a plane of Sr, with Ge at 1.29 Å beneath it as cut"]}, "method": {"name": "r²SCAN on a slab", "program": "dft", "known_error": "In our r²SCAN tests, work functions were 0.2 eV too low on average and up to 0.7 (37 faces of 16 crystals), and five elements' mean surface energies within 21% of measurement; compounds' are untested."}, "notes": ["The surface stress is rough: in our test on one face of a metal, it went from 0.8 to 1.9 N/m with the mesh and the thickness.", "The cut leaves half of one plane on each side, and a face that ends in a whole plane can have very different values.", "The cut breaks 20.4 Sr–Ge (3.32 to 3.39 Å), 20.4 Sr–Pt (3.37 Å) and 5.1 Pt–Ge (2.54 Å) bonds per nm², for the two new faces together.", "The slab's two sides differ, so its energy and stress are their means, and any pair of numbers is in the order of the terminations.", "The slab is bare and stoichiometric. A learned potential (PET-OMat) chose its cut and starting positions, from which r²SCAN relaxed it, with its middle held. A reconstruction may have been missed, and no other thickness was tried.", "The values leave out spin–orbit coupling."], "structure": {"origin_choice": 2, "cell": {"a": 4.426, "c": 10.052}, "sites": [["Sr", "2c", 0.25, 0.25, 0.2533], ["Pt", "2a", 0.75, 0.25, 0], ["Pt", "2c", 0.25, 0.25, 0.6226], ["Ge", "2b", 0.75, 0.25, 0.5], ["Ge", "2c", 0.25, 0.25, 0.8751]], "relaxed_in": "r²SCAN", "starting_structure": "a calculated one from the Materials Cloud three-dimensional crystals database, as copied in the data set Massive Atomic Diversity", "slab": {"atoms": 40, "thickness_A": 20.1, "surface_cell": {"a": 6.26, "b": 6.26, "gamma": 90.0}}}, "values": {"mean_surface_energy_J_per_m2": 1.07, "work_function_eV": [2.15, 1.71], "mean_tensile_surface_stress_averaged_over_directions_N_per_m": 0.0, "outer_atoms_move_out_from_slab_middle_A": [{"Sr": -0.21}, {"Sr": -0.29}]}, "ground_state": {"method": "r²SCAN", "program": "dft", "energy_above_hull_meV_per_atom": 9, "magnetic_order": "none"}, "notes_on_the_results": {"notes": ["Another cut of this face gives 1.05 J/m², as the mean of its two sides.", "The remaining notes are on the crystal's structure and ground state.", "The crystal lies 9 meV per atom above another structure of this formula, one built by analogy with a form of CaPt₂Ge₂, in space group P2_1/c."]}, "run_times": {"this_property": ["The learned potential PET-OMat, first guess at the structure, which DFT may not use (10 atoms): 8 s on 4 vCPUs (Intel Xeon).", "The learned potential PET-OMat, screening and relaxations of candidate slabs, 3 runs (at most 112 atoms): from 51 s (1 face) to 4.2 min (13 faces) on 16 vCPUs (Intel Xeon), summing to 6.2 min.", "r²SCAN relaxation in a fixed cell, 5 runs (cell with vacuum): from 42 s (20 atoms, 81 k-points, 4 steps) to 1.9 min (30 atoms, 36 k-points, 5 steps) on 16 vCPUs (AMD EPYC), summing to 5.7 min.", "r²SCAN single point, 9 runs: from 15 s (10 atoms, 1,183 k-points) to 93 s (30 atoms, 65 k-points, cell with vacuum) on 16 vCPUs (AMD EPYC), summing to 6.0 min.", "Together these used 4.8 vCPU-hours.", "These runs were for 5 cuts of its faces together."]}}